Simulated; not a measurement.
{"formula": "Sr(SCN)2", "space_group": "C2/c", "property": "effective masses", "method": {"name": "r²SCAN without spin–orbit coupling or phonons, as the bare bands' conductivity masses, averaged over each edge's carriers at 300 K", "program": "The DFT code and BoltzTraP2 26.3.1", "known_error": "In our tests against HSE06 with spin–orbit coupling, r²SCAN's mean masses were 8% off for the electrons of 12 semiconductors and 13% off for the holes of nine, which were mostly too light."}, "notes": ["A carrier's mass is the harmonic mean over directions.", "The distance to the next band is the least at one k-point, among the states within 0.1 eV of the edge.", "Coordinates of k are in the reciprocal axes of the conventional cell.", "The remaining notes are on the crystal's structure and ground state.", "The gap in r²SCAN is typically 20 to 30% too narrow, by our tests."], "structure": {"cell": {"a": 10.011, "b": 6.614, "c": 8.126, "beta": 90.44}, "sites": [["Sr", "4e", 0, 0.095, 0.25], ["C", "8f", 0.1182, 0.3594, 0.8957], ["N", "8f", 0.0593, 0.2187, 0.9467], ["S", "8f", 0.2012, 0.4503, 0.3228]], "relaxed_in": "r²SCAN", "starting_structure": "a measured one from the Crystallography Open Database"}, "values": {"electron_mass_mₑ": 2.2, "electron_masses_by_direction_mₑ": {"along b": 1.1, "at 17° from a": 3.5, "at 17° from the normal to the ab plane": 6.1}, "electron_density_of_states_mass_mₑ": 5.8, "effective_density_of_conduction_states_at_300_K_per_cm3": 3.5e+20, "conduction_bottom_at": "near k = (0, 0.5, 0)", "distance_to_the_next_conduction_band_eV": 0.0, "hole_mass_mₑ": 2.1, "hole_masses_by_direction_mₑ": {"at 34° from a": 1.2, "along b": 1.9, "at 34° from the normal to the ab plane": 19}, "hole_density_of_states_mass_mₑ": 4.8, "effective_density_of_valence_states_at_300_K_per_cm3": 2.6e+20, "valence_top_at": "near k = (0.67, 0, −0.44)", "distance_to_the_next_valence_band_eV": 0.0}, "ground_state": {"method": "r²SCAN", "program": "dft", "energy_above_hull_meV_per_atom": 144, "magnetic_order": "none"}, "run_times": {"this_property": ["r²SCAN single point with band energies, 6 runs (14 atoms, 45 k-points): from 3 s (bands at 56 k-points) to 17 s (bands at 262 k-points) on 16 vCPUs, summing to 71 s.", "r²SCAN single point with band energies (14 atoms, 45 k-points, bands at 2 k-points): 6 s on 4 vCPUs (AMD EPYC).", "BoltzTraP2, band interpolation and Boltzmann transport (14 atoms, 8 bands, 637 irreducible k-points): 28 s on 4 vCPUs (AMD EPYC).", "Together these used 21 vCPU-minutes."]}}